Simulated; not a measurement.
{"formula": "CeFeBr6", "space_group": "P-31m", "property": "refractive index and optical absorption", "method": {"name": "r²SCAN+U+rVV10 by independent particles, moved to HSE06's gap, without excitons, local fields, phonons or spin–orbit coupling", "program": "dft", "known_error": "We have no test on magnets, and in our tests on 54 other crystals with direct gaps over 1.2 eV, it missed the refractive index measured below the gap by 3% on average."}, "notes": ["The onsets share the error of HSE06's gap. In our tests on 44 magnetic insulators of 3d metals, HSE06 missed the measured gap, mostly an edge of absorption, by 0.7 eV on average, and was usually too wide.", "The remaining notes are on the crystal's structure and ground state.", "r²SCAN leaves the 4f electron of trivalent Ce at the Fermi level, which can make an insulator a metal. A partly filled 4f shell has several states in r²SCAN, and a calculation can end in one that is up to 0.1 eV per atom above the lowest.", "In our tests on five chlorides and bromides, the gap in r²SCAN with a U was up to 1.5 eV too narrow.", "r²SCAN+U+rVV10 can choose the wrong magnetic order, or give one to a crystal that really has none."], "caution": "Some of these results are doubtful; see the notes after them.", "values": {"refractive_index_at_long_wavelengths": 2.1, "electronic_permittivity": 4.41, "refractive_index_at_589_nm": 2.52, "refractive_index_at_589_nm_by_polarisation": {"across c": 2.24, "along c": 3.02}, "birefringence_at_long_wavelengths": 0.231, "birefringence_at_589_nm": 0.781, "abbe_number": null, "onset_of_direct_absorption_at_1_per_μm_eV": 2.09, "onset_above_band_gap_eV": 0.09, "onset_of_direct_absorption_at_10_per_μm_eV": 2.4, "direct_absorption_at_589_nm_per_μm": 1.8, "efficiency_of_an_ideal_solar_cell_0.5_μm_thick_by_direct_absorption_percent": 19.1}, "structure": {"cell": {"a": 6.662, "c": 6.614}, "sites": [["Ce", "1a", 0, 0, 0], ["Fe", "1b", 0, 0, 0.5], ["Br", "6k", 0.322, 0, 0.2689]], "relaxed_in": "r²SCAN+U+rVV10 (U = 2.5 eV on Fe)", "starting_structure": "a calculated one from the Alexandria database"}, "ground_state": {"method": "r²SCAN+U+rVV10", "program": "dft", "energy_above_hull_meV_per_atom": 43, "magnetic_order": "antiferromagnetic"}, "notes_on_the_results": {"notes": ["Every transition is moved up by 0.87 eV, which makes the least direct gap 2.06 eV, as in HSE06. The band gap in HSE06 is 2.00 eV, and without phonons nothing is absorbed between the two.", "The transition across r²SCAN+U+rVV10's least direct gap is forbidden or nearly so: its Kane energy 2|p|²/m is under 0.01 eV. No transition at that point up to 3.0 eV higher has a mean Kane energy of 1 eV.", "Some polarisation reaches 1 per μm at 2.08 eV, and at 2.29 eV all of them do, a spread of 0.21 eV. By axis, it is first reached at 2.29 eV across c and 2.08 eV along c. In between, the strongest absorption falls back to 1.8 per μm, at 2.22 eV.", "Up to 9 eV, the mean ε₂, smoothed by 0.1 eV, has peaks of 3.3 at 2.5 eV, 2.2 at 3.3 eV, 2.1 at 4.4 eV and 3.9 at 6.4 eV.", "Light of 589 nm lies above the direct gap, so the index there is the real part of a complex one, which we haven't tested and which can change fast with the wavelength. The mean index doesn't rise from 656 nm to 486, where it is 2.31 and 2.16, so it has no Abbe number.", "Sunlight (AM1.5G) offers 14.5 mA/cm² above the band gap of 2.00 eV, of which a film 500 nm thick on a mirror, with no reflection at its front, absorbs 12.2 by direct transitions. With only the radiative loss of a perfect absorber with that gap, a film's efficiency would be 19.1%.", "In a magnet one shift for all transitions is crude, and those within an ion's own shell, which colour many such crystals, are missing. Local fields would lower the index and the absorption most for light polarised perpendicular to its chains. r²SCAN+U+rVV10 misplaces the f levels of Ce, so the transitions from or to them are unreliable.", "The order of its spins splits polarisations that the given structure makes alike, so the spread of the onsets is unsure, and the birefringence may owe something to that order.", "The remaining notes are on the crystal's structure and ground state.", "The crystal's relaxation began in space group C2/m with 8 atoms in the primitive cell, and ended within 0.03 Å of the higher symmetry of space group P-31m.", "Its Ce comes out tetravalent, with no moment, which is doubtful in a compound without N, O, F or Cl: in our tests Ce was trivalent in all 30 such compounds that had a gap and a measured structure, though most of their formulas ask for that. So the real crystal, if it exists, may have moments on Ce, and then a narrower gap or none, whatever the method's usual error."]}, "run_times": {"this_property": ["HSE06 single point with band energies (16 atoms, 18 k-points, bands at 8 k-points, spin-polarised): 13 min on 32 vCPUs (Intel Xeon).", "r²SCAN+U+rVV10 single point with independent-particle optics, 2 runs (16 atoms, 96 k-points, spin-polarised): 1.9 min (1 k-point for the optics, 60 empty bands) and 32 min (122 empty bands, k·p interpolation between the k-points) on 16 vCPUs (Intel Xeon).", "Together these used 16 vCPU-hours."]}}